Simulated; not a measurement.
{"material": "Pnma PtSi(101) on P6₃/mmc Mg(0001)", "family": "joints between two conductors", "design": {"substrate": "Mg", "film": "PtSi", "fit": 1}, "method": "One abrupt interface between two stoichiometric slabs in vacuum, at 0 K, with the film strained to the substrate. Indices are on the axes of each space group's standard setting. Each crystal was relaxed beforehand in r²SCAN+rVV10 in VASP. The learned potential PET-MAD ranked its faces and endings, and with D3 chose the arrangement, and but for magnetic metals and some other magnets set the film's thinning and inner displacements and each slab's far face, which DFT holds as they are. r²SCAN+rVV10 in our DFT code (PAW, 480 eV, dipole correction) relaxed up to 6 Å on each side of the interface, and the same atoms of each slab alone, for up to three pairs of endings. The values are those of the pair with the highest work of separation less the cost of its two cuts, which is the potential's less what the bare slabs gain in DFT.", "check_against_measurements": {"summary": "The works were compared with published values for 30 pairs. The 6 pairs of solid elements, whose values rest on estimated surface energies, were 0.27 J/m² off (root mean square), but the 24 of a metal on a carbide, nitride or boride, mostly measured as liquid drops and then raised by 28% (the median by which the solid metals' calculated surface energies exceed their liquids' measured surface tensions), were 1.3 J/m² too high on average, and their differences hardly beat predicting none (1.15 against 1.26 J/m²). The work functions of 41 faces, nearly all of elements, were 0.31 eV off, and 0.11 eV too low on average. Works between other compounds, and the distance, are unchecked. About a fifth of the library was added after this comparison: most of its magnets, ordered alloys and semimetals, every crystal of over 24 atoms, and those with Pr, Nd or a noble gas.", "properties": {"work of separation": {"bar": "missed, with an error in a change of 1.18 J/m², against a bar of 0.45 and 1.44 for predicting no change", "least_change_taken_as_resolved": "1.45 J/m²"}, "contact potential": {"bar": "missed, with an error in a change of 0.41 eV, against a bar of 0.30 and 0.82 for predicting no change", "least_change_taken_as_resolved": "0.45 eV"}}}, "warnings": ["Nothing tests how far the two crystals would react in time, or whether this interface could be grown. Other faces, endings or oxygen contents can give very different values."], "caution": "Some of these results are doubtful; see the notes after them.", "substrate": {"formula": "Mg", "space_group": "P6_3/mmc", "lattice_lengths_A": [3.142, 3.142, 5.236], "face": "(0001)", "cells_in_the_ending": 1, "outer_planes_before_relaxing": "Mg, Mg at 2.6 Å", "bare_work_function_eV": 3.9}, "film": {"formula": "PtSi", "space_group": "Pnma", "lattice_lengths_A": [5.611, 3.606, 5.932], "face": "(101)", "cells_in_the_ending": 1, "outer_planes_before_relaxing": "Pt₂Si, Si at 0.9 Å, Si at 1.7 Å, Pt₂Si at 2.5 Å", "on_the_relaxed_bare_face": "each element's outermost atom lies at a depth of 0.0 Å for Si and 0.1 Å for Pt", "note": "The lattice lengths are the unstrained crystal's, and the bare levels the strained film's.", "bare_work_function_eV": 5.07}, "fit": "4 cells of PtSi(101) on 14 of Mg(0001), with [10-1] along [5-4-10], in 119.7 Å² and 166 atoms; the film is strained by +1.8% and −0.2% in the plane and −0.4% along its normal", "values": {"work_of_separation_J_per_m2": 2.56, "shortest_distance_across_A": 2.68, "contact_potential_eV": 1.17}, "standard_errors": {}, "definitions": {"work_of_separation_J_per_m2": "The energy to part the interface into two relaxed slabs, with the film still strained.", "shortest_distance_across_A": "The shortest distance between an atom of the substrate and one of the film.", "contact_potential_eV": "The film's work function less the substrate's, on the bare faces that join."}, "search": ["the learned potential PET-MAD, with D3's dispersion, relaxed 32 placings, and has a work of separation of 2.72 J/m² for this one", "Mg ends, before relaxing and in one cell of its face, in Mg, Mg at 2.6 Å", "PtSi ends, before relaxing and in one cell of its face, in Pt₂Si, Si at 0.9 Å, Si at 1.7 Å, Pt₂Si at 2.5 Å"], "other_endings": [], "bonding": "shortest distance across 2.68 Å (Pt–Mg, the film's atom first); contacts within 1.17 times their covalent radii and 0.7 Å of both atoms' shortest: Pt–Mg 26.7 per nm² at 2.68–3.17 Å, Si–Mg 12.5 per nm² at 2.70–2.95 Å", "structure": {"cell_A": [[-1.571, 8.163, 0.0], [-14.138, -2.721, 0.0], [0.0, 0.0, 36.0]], "symbols": "Mg Mg Mg Mg Mg Mg Mg Mg Mg Mg Mg Mg Mg Mg Mg Mg Mg Mg Mg Mg Mg Mg Mg Mg Mg Mg Mg Mg Mg Mg Mg Mg Mg Mg Mg Mg Mg Mg Mg Mg Mg Mg Mg Mg Mg Mg Mg Mg Mg Mg Mg Mg Mg Mg Mg Mg Mg Mg Mg Mg Mg Mg Mg Mg Mg Mg Mg Mg Mg Mg Pt Pt Si Si Si Si Pt Pt Pt Pt Si Si Si Si Pt Pt Pt Pt Si Si Si Si Pt Pt Pt Pt Si Si Si Si Pt Pt Pt Pt Si Si Si Si Pt Pt Pt Pt Si Si Si Si Pt Pt Pt Pt Si Si Si Si Pt Pt Pt Pt Si Si Si Si Pt Pt Pt Pt Si Si Si Si Pt Pt Pt Pt Si Si Si Si Pt Pt Pt Pt Si Si Si Si Pt Pt Pt Pt Si Si Si Si Pt Pt", "substrate_atoms": 70, "positions_from_the_learned_potential_A": [[-11.0, 0.91, 6.55], [-12.57, 1.81, 9.16], [-11.0, 0.91, 11.76], [-12.57, 1.61, 14.29], [-10.78, 2.28, 17.86], [-12.57, 3.63, 6.55], [-14.14, 4.53, 9.16], [-12.57, 3.63, 11.76], [-14.25, 4.57, 14.18], [-12.69, 3.56, 16.26], [-7.85, 0.91, 6.55], [-9.42, 1.81, 9.16], [-7.85, 0.91, 11.76], [-9.49, 1.75, 14.38], [-8.44, 0.51, 16.96], [-9.43, 3.63, 6.55], [-10.99, 4.53, 9.16], [-9.43, 3.63, 11.76], [-11.06, 4.51, 14.1], [-9.37, 4.02, 16.25], [-9.43, -1.81, 6.55], [-10.99, -0.91, 9.16], [-9.43, -1.81, 11.76], [-10.92, -1.02, 14.33], [-11.35, 5.86, 17.28], [-4.71, 0.91, 6.55], [-6.28, 1.81, 9.16], [-4.71, 0.91, 11.76], [-6.39, 1.84, 14.44], [-4.87, 0.95, 16.89], [-6.28, 3.63, 6.55], [-7.85, 4.53, 9.16], [-6.28, 3.63, 11.76], [-7.66, 4.59, 14.19], [-6.91, 3.18, 17.46], [-7.85, 6.35, 6.55], [-7.85, -0.91, 9.16], [-7.85, 6.35, 11.76], [-7.81, -1.06, 14.46], [-7.68, 6.26, 17.23], [-1.57, 0.91, 6.55], [-3.14, 1.81, 9.16], [-1.57, 0.91, 11.76], [-3.21, 1.91, 14.37], [-1.54, 1.59, 16.89], [-3.14, 3.63, 6.55], [-4.71, 4.53, 9.16], [-3.14, 3.63, 11.76], [-4.67, 4.6, 14.5], [-3.63, 3.78, 17.43], [-4.71, 6.35, 6.55], [-6.28, 7.25, 9.16], [-4.71, 6.35, 11.76], [-4.67, -0.86, 14.44], [-4.32, 6.74, 17.2], [-12.57, -1.81, 6.55], [-14.14, -0.91, 9.16], [-12.57, -1.81, 11.76], [-14.12, -0.92, 14.34], [-12.21, -0.28, 16.92], [-14.14, 0.91, 6.55], [-1.57, 4.53, 9.16], [-14.14, 0.91, 11.76], [-1.56, 4.55, 14.64], [-14.46, 1.68, 17.59], [-1.57, 6.35, 6.55], [-3.14, 7.25, 9.16], [-1.57, 6.35, 11.76], [-3.14, 7.36, 14.46], [-15.13, 4.81, 17.23], [-9.51, 5.36, 29.37], [-6.93, 1.53, 29.34], [-6.47, -0.88, 29.45], [-7.39, 3.89, 28.84], [-8.76, 1.5, 27.92], [-9.66, 6.22, 27.23], [-9.2, 3.78, 27.01], [-6.62, -0.03, 26.97], [-8.74, 1.41, 25.48], [-7.75, 5.78, 25.42], [-7.28, 3.39, 25.31], [-6.63, -0.01, 24.61], [-9.58, 5.75, 23.83], [-8.92, 2.36, 23.15], [-8.46, -0.04, 23.0], [-7.48, 4.34, 22.97], [-9.57, 5.72, 21.42], [-6.99, 1.98, 21.44], [-6.53, -0.43, 21.24], [-7.43, 4.34, 20.54], [-8.74, 1.92, 19.66], [-8.11, -1.37, 19.2], [-9.22, 4.35, 18.89], [-6.64, 0.58, 18.96], [-13.04, 4.68, 29.37], [-10.47, 0.85, 29.34], [-10.0, -1.56, 29.45], [-10.92, 3.21, 28.84], [-12.29, 0.82, 27.92], [-13.19, 5.54, 27.23], [-12.74, 3.1, 27.01], [-10.16, -0.71, 26.97], [-12.27, 0.73, 25.48], [-11.29, 5.1, 25.42], [-10.82, 2.71, 25.31], [-10.16, -0.69, 24.61], [-13.11, 5.07, 23.83], [-12.44, 1.68, 23.15], [-11.99, -0.72, 23.0], [-11.0, 3.66, 22.95], [-13.11, 5.05, 21.43], [-10.54, 1.32, 21.39], [-10.08, -1.11, 21.22], [-11.0, 3.7, 20.51], [-12.44, 1.19, 19.69], [-11.79, -2.09, 19.18], [-12.89, 3.66, 18.91], [-10.26, -0.16, 18.94], [-2.44, 6.72, 29.37], [-14.0, 0.17, 29.34], [-13.54, -2.24, 29.45], [-14.45, 2.53, 28.84], [-1.69, 2.86, 27.92], [-2.59, 7.58, 27.23], [-2.13, 5.14, 27.01], [-13.69, -1.39, 26.97], [-1.67, 2.77, 25.48], [-14.82, 4.42, 25.42], [-14.35, 2.03, 25.31], [-13.7, -1.37, 24.61], [-2.51, 7.11, 23.83], [-1.84, 3.72, 23.18], [-1.39, 1.32, 23.01], [-14.53, 2.98, 22.97], [-2.5, 7.07, 21.46], [-14.11, 0.6, 21.43], [-13.63, -1.81, 21.23], [-14.56, 2.97, 20.54], [-1.81, 3.27, 19.69], [-1.18, -0.09, 19.22], [-2.3, 5.65, 18.98], [-13.89, -0.84, 18.94], [-5.97, 6.04, 29.37], [-3.4, 2.21, 29.34], [-2.93, -0.2, 29.45], [-3.85, 4.57, 28.84], [-5.22, 2.18, 27.92], [-6.12, 6.9, 27.23], [-5.67, 4.46, 27.01], [-3.09, 0.65, 26.97], [-5.2, 2.09, 25.48], [-4.22, 6.46, 25.42], [-3.75, 4.07, 25.31], [-3.1, 0.67, 24.61], [-6.04, 6.43, 23.83], [-5.39, 3.04, 23.18], [-4.93, 0.64, 23.01], [-3.94, 5.03, 23.0], [-6.04, 6.39, 21.46], [-3.48, 2.64, 21.47], [-3.01, 0.23, 21.26], [-3.92, 4.97, 20.62], [-5.25, 2.62, 19.68], [-4.59, -0.74, 19.22], [-5.67, 5.01, 18.98], [-3.2, 1.25, 18.98]], "relaxed_positions_A": [[-11.0, 0.91, 6.55], [-12.57, 1.81, 9.16], [-11.0, 0.91, 11.76], [-12.56, 1.66, 14.27], [-10.78, 2.28, 17.86], [-12.57, 3.63, 6.55], [-14.14, 4.53, 9.16], [-12.57, 3.63, 11.76], [-14.23, 4.59, 14.19], [-12.66, 3.59, 16.31], [-7.85, 0.91, 6.55], [-9.42, 1.81, 9.16], [-7.85, 0.91, 11.76], [-9.48, 1.79, 14.34], [-8.44, 0.57, 16.94], [-9.43, 3.63, 6.55], [-10.99, 4.53, 9.16], [-9.43, 3.63, 11.76], [-11.06, 4.56, 14.1], [-9.39, 4.03, 16.29], [-9.43, -1.81, 6.55], [-10.99, -0.91, 9.16], [-9.43, -1.81, 11.76], [-10.93, -0.96, 14.3], [-11.35, 5.95, 17.2], [-4.71, 0.91, 6.55], [-6.28, 1.81, 9.16], [-4.71, 0.91, 11.76], [-6.36, 1.85, 14.4], [-4.87, 0.96, 16.89], [-6.28, 3.63, 6.55], [-7.85, 4.53, 9.16], [-6.28, 3.63, 11.76], [-7.69, 4.6, 14.18], [-6.91, 3.2, 17.44], [-7.85, 6.35, 6.55], [-7.85, -0.91, 9.16], [-7.85, 6.35, 11.76], [-7.82, -1.01, 14.42], [-7.68, 6.25, 17.2], [-1.57, 0.91, 6.55], [-3.14, 1.81, 9.16], [-1.57, 0.91, 11.76], [-3.2, 1.92, 14.33], [-1.54, 1.6, 16.89], [-3.14, 3.63, 6.55], [-4.71, 4.53, 9.16], [-3.14, 3.63, 11.76], [-4.69, 4.59, 14.53], [-3.63, 3.79, 17.47], [-4.71, 6.35, 6.55], [-6.28, 7.25, 9.16], [-4.71, 6.35, 11.76], [-4.69, -0.84, 14.41], [-4.32, 6.69, 17.2], [-12.57, -1.81, 6.55], [-14.14, -0.91, 9.16], [-12.57, -1.81, 11.76], [-14.13, -0.88, 14.31], [-12.21, -0.24, 16.91], [-14.14, 0.91, 6.55], [-1.57, 4.53, 9.16], [-14.14, 0.91, 11.76], [-1.57, 4.58, 14.65], [-14.45, 1.69, 17.58], [-1.57, 6.35, 6.55], [-3.14, 7.25, 9.16], [-1.57, 6.35, 11.76], [-3.14, 7.36, 14.44], [-15.14, 4.78, 17.21], [-9.5, 5.34, 29.38], [-6.92, 1.51, 29.35], [-6.46, -0.91, 29.46], [-7.38, 3.87, 28.85], [-8.75, 1.48, 27.93], [-9.65, 6.19, 27.24], [-9.19, 3.76, 27.02], [-6.61, -0.06, 26.98], [-8.72, 1.38, 25.49], [-7.74, 5.76, 25.43], [-7.27, 3.36, 25.32], [-6.62, -0.03, 24.62], [-9.57, 5.73, 23.84], [-8.92, 2.35, 23.16], [-8.45, -0.04, 23.01], [-7.47, 4.33, 22.97], [-9.56, 5.74, 21.46], [-6.99, 1.98, 21.44], [-6.53, -0.42, 21.25], [-7.44, 4.34, 20.55], [-8.74, 1.93, 19.66], [-8.12, -1.38, 19.2], [-9.23, 4.35, 18.95], [-6.66, 0.59, 18.96], [-13.03, 4.66, 29.38], [-10.46, 0.83, 29.35], [-9.99, -1.59, 29.46], [-10.91, 3.19, 28.85], [-12.28, 0.8, 27.93], [-13.18, 5.51, 27.24], [-12.73, 3.08, 27.02], [-10.14, -0.74, 26.98], [-12.26, 0.7, 25.49], [-11.28, 5.08, 25.43], [-10.81, 2.68, 25.32], [-10.15, -0.71, 24.62], [-13.1, 5.05, 23.84], [-12.43, 1.67, 23.15], [-11.98, -0.72, 23.01], [-10.99, 3.65, 22.95], [-13.09, 5.07, 21.46], [-10.53, 1.3, 21.41], [-10.07, -1.1, 21.24], [-10.99, 3.69, 20.52], [-12.43, 1.19, 19.7], [-11.78, -2.11, 19.17], [-12.89, 3.64, 18.98], [-10.27, -0.16, 18.95], [-2.43, 6.7, 29.38], [-13.99, 0.15, 29.35], [-13.53, -2.27, 29.46], [-14.44, 2.51, 28.85], [-1.68, 2.84, 27.93], [-2.58, 7.56, 27.24], [-2.12, 5.12, 27.02], [-13.68, -1.42, 26.98], [-1.66, 2.74, 25.49], [-14.81, 4.4, 25.43], [-14.34, 2.0, 25.32], [-13.69, -1.39, 24.62], [-2.5, 7.09, 23.84], [-1.83, 3.71, 23.18], [-1.38, 1.32, 23.02], [-14.52, 2.97, 22.97], [-2.49, 7.09, 21.48], [-14.09, 0.59, 21.44], [-13.62, -1.8, 21.24], [-14.56, 2.96, 20.56], [-1.79, 3.27, 19.69], [-1.18, -0.09, 19.22], [-2.27, 5.65, 19.01], [-13.87, -0.83, 18.94], [-5.96, 6.02, 29.38], [-3.39, 2.19, 29.35], [-2.92, -0.23, 29.46], [-3.84, 4.55, 28.85], [-5.21, 2.16, 27.93], [-6.11, 6.88, 27.24], [-5.66, 4.44, 27.02], [-3.08, 0.62, 26.98], [-5.19, 2.06, 25.49], [-4.21, 6.44, 25.43], [-3.74, 4.04, 25.32], [-3.08, 0.65, 24.62], [-6.03, 6.41, 23.84], [-5.38, 3.03, 23.18], [-4.92, 0.64, 23.03], [-3.92, 5.01, 22.99], [-6.02, 6.42, 21.48], [-3.47, 2.65, 21.47], [-3.01, 0.25, 21.27], [-3.92, 5.0, 20.6], [-5.26, 2.62, 19.68], [-4.61, -0.74, 19.21], [-5.7, 5.01, 19.0], [-3.21, 1.26, 18.99]], "largest_force_eV_per_A": 0.038}, "notes_on_the_results": {"warnings": ["The joined cell has rearranged, moving an atom of Mg in Mg by 1.6 Å, and another search could end elsewhere."]}, "run_times": ["structure search with the learned potential PET-MAD and D3 (166 atoms): 295 s on 16 vCPUs (AMD EPYC).", "r²SCAN+rVV10 relaxation of a slab in our DFT code, 3 runs (70 to 166 atoms): 43 to 425 s each on 16 vCPUs (AMD EPYC).", "r²SCAN+rVV10 single point of a slab in our DFT code, 3 runs (70 to 166 atoms): 35 to 275 s each on 16 vCPUs (AMD EPYC, Intel Xeon)."]}